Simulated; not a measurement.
{"formula": "UO", "space_group": "Fm-3m", "property": "relaxed structure and ground state", "method": {"name": "PBE", "program": "dft", "in_general": "The crystal is relaxed with density functional theory in a plane-wave PAW code, using PBE, a GGA functional, with spin. DFT starts from a learned potential's guess (PET-MAD or PET-OMat) where that lies near the starting structure, and from the starting structure too where the guess goes far. A few collinear magnetic orders are tried wherever a moment survives, and the relaxation keeps the starting symmetry unless such an order lowers it. All this is at 0 K, for perfectly ordered crystals, without zero-point energy, spin–orbit coupling, a Hubbard U or long-range dispersion forces.", "caveats": ["The moments on uranium are the spins alone, without the orbital moment, which opposes the spin and is usually as large or larger. The real moments on uranium, and their order, may be quite different, and in many such metals they vanish.", "Spin–orbit coupling, which is left out, splits the 5f bands of uranium, and DFT can miss strong correlation in them, so the real states at the Fermi level may be quite different.", "The ground state's runs didn't search the filling of the open d or f shell, so a state of lower energy, perhaps with a gap, may have been missed.", "Rock-salt UO is known only with some C or N in place of O. This is the ideal pure compound."]}, "notes": ["The moments on uranium are the spins alone, without the orbital moment, which opposes the spin and is usually as large or larger. The real moments on uranium, and their order, may be quite different, and in many such metals they vanish.", "Uranium has no stable isotope, so this crystal is radioactive."], "caution": "Some of these results are doubtful; see the notes after them.", "values": {"volume_Å3_per_atom": 14.39, "density_g_per_cm3": 14.66, "formation_energy_eV_per_atom": -2.224, "band_gap_eV": 0.0, "magnetic_order": "ferromagnetic", "net_spin_moment_μB_per_formula_unit": 1.96, "largest_atomic_spin_moment_μB": 1.54}, "structure": {"cell": {"a": 4.865}, "sites": [["U", "4a", 0, 0, 0], ["O", "4b", 0.5, 0.5, 0.5]], "relaxed_in": "PBE", "starting_structure": "a calculated one from the Materials Project", "before_relaxation": {"space_group": "Fm-3m", "cell": {"a": 4.863}, "sites": [["U", "4a", 0, 0, 0], ["O", "4b", 0.5, 0.5, 0.5]]}}, "notes_on_the_results": {"notes": ["Relaxed UO: space group Fm-3m, 2 atoms in the primitive cell, 14.39 Å³ per atom, 14.66 g/cm³", "Neighbours: U has 6 O at 2.43 Å [UO₆ octahedron]. O has 6 U at 2.43 Å. The shortest U–U distance is 3.44 Å.", "Formation energy: −2.224 eV per atom, from α-U (space group Cmcm) and O₂ molecules.", "Magnetism: undecided, since the lowest states are too close to rank with confidence. One has opposed spins and no net moment, and the results here are for another, which is ferromagnetic, with a net moment of 1.96 μB per formula unit (μ₀M = 0.794 T). The pairs that O bridges at over 140° are U–O–U at 4.86 Å (180°). The moments within atomic spheres, whose radii are about 0.4 of each atom's shortest bond and so grow with it, are U 1.54, O −0.04 μB.", "This is the lowest state found from 15 collinear starts. On the structure relaxed from parallel spins, rougher runs with fewer k-points give the states these energies in meV per U, by the share of U–U pairs that are opposed: parallel, 0; 1/4 at 3.44 Å and half at 4.86 Å, +35; 1/3 at 3.44 Å and 1/3 at 4.86 Å, +49; half at 3.44 Å and all at 4.86 Å, +49. With each relaxed and with the full k-points, the best other state lies 0.3 meV per U higher. The list leaves out further states, from +93 up.", "Band gap (PBE): none, so it is a metal. The density of states at the Fermi level, averaged over about 0.1 eV, is 2.08 per eV per atom. Its spin polarisation is 74%, in favour of the majority spin. Spin–orbit coupling, which is left out, splits the 5f bands of uranium, and DFT can miss strong correlation in them, so the real states at the Fermi level may be quite different."]}, "run_times": {"this_calculation": ["The learned potential PET-OMat, first guess at the structure, which DFT may not use (2 atoms): 12 s on 4 vCPUs (AMD EPYC).", "PBE single point, 20 runs: from 1 s (2 atoms, 7×7×7 k-mesh, spin-polarised) to 15 s (8 atoms, 256 k-points, spin-polarised, light settings) on 4 vCPUs, summing to 78 s.", "PBE single point (8 atoms, 2,000 k-points, spin-polarised): 42 s on 16 vCPUs (Intel Xeon).", "PBE relaxation, 5 runs (spin-polarised): from 16 s (2 atoms, 15×15×15 k-mesh, 5 steps) to 65 s (4 atoms, 864 k-points, 9 steps) on 4 vCPUs (Intel Xeon), summing to 2.5 min.", "PBE relaxation, 3 runs (spin-polarised): from 16 s (8 atoms, 432 k-points, 2 steps) to 61 s (4 atoms, 4,000 k-points, 5 steps) on 16 vCPUs (Intel Xeon), summing to 2.0 min.", "PBE single point with band energies (2 atoms, 20×20×20 k-mesh, bands at 232 k-points, spin-polarised): 12 s on 4 vCPUs (Intel Xeon).", "Together these used 61 vCPU-minutes."]}}